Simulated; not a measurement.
{"formula": "BaTmCo4O7", "space_group": "P1", "property": "band gap", "method": {"name": "HSE06, without phonons or spin–orbit coupling", "program": "our DFT code", "known_error": "In our tests on 44 magnetic insulators of 3d metals, HSE06 missed the measured gap, mostly an edge of absorption, by 0.7 eV on average, and was usually too wide."}, "notes": ["The least direct gap is taken within one spin.", "Real 4f levels can lie within the gap, and absorb light below it.", "Coordinates of k are in the reciprocal axes of the conventional cell.", "The remaining notes are on the crystal's structure and ground state.", "Tm is calculated as trivalent, with its 4f electrons held in the core, so their moment and levels are left out. Its PAW file is pslibrary's, regenerated with an added f projector that was set by agreement with VASP.", "Tm's empty 4f level may really lie below the conduction band, and narrow the gap.", "r²SCAN+U can choose the wrong magnetic order, or give one to a crystal that really has none.", "With a U, an order of the d orbitals can distort a crystal far more than it really does."], "caution": "The crystal's structure or ground state is in some doubt; see the notes after the results.", "structure": {"cell": {"a": 6.261, "b": 6.269, "c": 10.239, "alpha": 90.42, "beta": 90.29, "gamma": 119.84}, "sites": [["Ba", "1a", 0, 0, 0], ["Ba", "1a", 0.3286, 0.6712, 0.5043], ["Tm", "1a", 0.002, 0.996, 0.6235], ["Tm", "1a", 0.3235, 0.679, 0.1242], ["Co", "1a", 0.012, 0.4918, 0.8132], ["Co", "1a", 0.3229, 0.1594, 0.3143], ["Co", "1a", 0.4846, 0.9973, 0.8141], ["Co", "1a", 0.5114, 0.5213, 0.8203], ["Co", "1a", 0.6588, 0.338, 0.5615], ["Co", "1a", 0.6691, 0.3325, 0.0627], ["Co", "1a", 0.8156, 0.6837, 0.3144], ["Co", "1a", 0.8526, 0.1856, 0.3165], ["O", "1a", 0.0023, 0.4374, 0.0019], ["O", "1a", 0.1347, 0.8364, 0.2314], ["O", "1a", 0.1596, 0.8127, 0.7372], ["O", "1a", 0.1806, 0.3681, 0.269], ["O", "1a", 0.2035, 0.3433, 0.7459], ["O", "1a", 0.3263, 0.1063, 0.5], ["O", "1a", 0.4386, 0.0013, 0.0008], ["O", "1a", 0.5488, 0.5536, 0.0013], ["O", "1a", 0.6608, 0.8714, 0.2527], ["O", "1a", 0.6655, 0.3441, 0.7557], ["O", "1a", 0.6705, 0.3368, 0.2562], ["O", "1a", 0.6911, 0.8518, 0.7663], ["O", "1a", 0.7676, 0.671, 0.5018], ["O", "1a", 0.8768, 0.2136, 0.5013]], "relaxed_in": "r²SCAN+U (U = 2.3 eV on Co)", "starting_structure": "a calculated one from the Open Quantum Materials Database"}, "values": {"band_gap_eV": 1.91, "gap_type": "indirect", "valence_top_at": "zone-boundary point k = (0.5, 0, −0.5)", "conduction_bottom_at": "zone-boundary point k = (0, 0.5, 0)", "least_direct_gap_eV": 1.98, "least_direct_gap_at": "zone-boundary point k = (0.5, 0, 0)", "sizes_of_the_largest_moments_within_atomic_spheres_μB": {"Co": 2.85, "O": 0.22}}, "ground_state": {"method": "r²SCAN+U", "program": "our DFT code", "energy_above_hull_meV_per_atom": 3, "band_gap_eV": 0.88, "magnetic_order_without_4f_moments": "ferrimagnetic", "kind_of_order_is_decided_in_this_method": false}, "notes_on_the_results": {"notes": ["Both edges belong to the spin of the positive moments.", "The remaining notes are on the crystal's structure and ground state.", "The crystal's relaxation began in space group Cc with 26 atoms in the primitive cell, and didn't keep that symmetry.", "The magnetic order is undecided, since the lowest states are too close to rank with confidence. Its opposed Co moments are equal, as in an antiferromagnet, and it counts as ferrimagnetic only because no symmetry relates their sites."]}, "run_times": {"this_property": ["Our DFT code, HSE06 single point with band energies (26 atoms, 24 k-points, bands at 6 k-points, spin-polarised): 24 min on 16 vCPUs (AMD EPYC)."]}}